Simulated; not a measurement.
{"what": "Modifying a surface, as before an etch: added HBr, on bare monoclinic ZrO₂(-111)", "coverage": "1 HBr molecule in the cell, which is 0.8 per nm², or 1/3 for each (1×1) cell of the unreconstructed face", "series": "The coverage changes, through 1, 2, 4, 7, 9 and 14 in the cell.", "method": "Plane-wave PAW DFT in our DFT code, with a smooth cutoff centred on 570 eV, a Γ-centred 2×2 mesh, a dipole correction, and Gaussian smearing of 0.02 eV, extrapolated to zero. Slabs and gases were relaxed in r²SCAN+rVV10. RPBE, rev-vdW-DF2 and HSE06 are single points on the r²SCAN+rVV10 structures and lattice, and of those only rev-vdW-DF2 has dispersion. The cell keeps the untreated lattice, so a modified layer can be strained. Energies have no zero-point, thermal or spin–orbit terms, and none is a barrier. Each slab's energy had a search for lower electronic states, spin-polarised ones included (a lighter one in HSE06). Each gas is the lowest of a few shapes, in each functional's own lowest spin, which needn't be the measured ground state.", "starting_surface": "Zr₃₆O₇₂, over 133.1 Å². The slab was cut from the bulk crystal, with 3 trilayers, of which the lowest is held. Its back is bare and relaxed.", "search": "Basin hopping with short anneals, on the learned potentials PET-MAD-XS and PET-MAD-S (1.6), which have no spin, tried 4,944 structures, with the added atoms on the surface, in its bonds and beneath it. The lowest structures on like materials and with other added elements were also tried here, first on a learned potential. The surface's own atoms could move, but none was added or lost. A structure didn't count if a molecule had come off (but for a hydride that hydrogen bonds hold), if two like added atoms had bonded, if one lay among the held atoms, or if it stood over 6 Å above the starting top. DFT calculated 16 of them and relaxed 7, with PET-MAD-S choosing the optimiser's steps. The lowest in this cell needn't be the real surface's form, nor one that it can reach.", "known_errors": "This surface's values haven't been checked against measurements. On elemental metals, r²SCAN+rVV10 overbound 14 measured adatoms by a mean 12% of their bonds (0.41 eV), and RPBE erred by 5%. Against nine measured enthalpies of reactions among main-group gases, the bare electronic energies were off by a mean 2% (0.16 eV) in r²SCAN+rVV10, 8% in RPBE, 5% in rev-vdW-DF2 and 2% in HSE06. Against four of tungsten's fluorides, which also lack spin–orbit coupling, r²SCAN+rVV10 overbound by a mean 7% (0.9 eV). Removal energies haven't been checked against measurements, and aren't etch rates. They can jump by several eV between coverages, with how well the hole heals. Of about 1,600 whose remaining atoms another calculation also reached, a fifth were over 10% lower with the rest in its lowest known form. RPBE's removal energies can be far below the others'. In one test each on Si, TiN and HfO₂, relaxing the slabs in RPBE at its own volume raised them by 1, 5 and 19% (up to 0.65 eV), which closed under a fifth of that difference. A second search, twice as hard and from another seed, ended over 0.05 eV a cell above or below the first in 3 of 78 plain overlayers, and in 33 of 76 rebuilt layers. Those 33 differed by a median 3% of the mean reaction energy (0.04 eV), and four by over 10%. On the same structures and one k-point, VASP differed from our DFT code by a mean 0.7% in both 173 reaction energies (0.01 eV) and 100 removal energies (0.03 eV).", "lowest_structure_in_r²SCAN+rVV10": "The added atoms lie on the surface, and break none of its back bonds. Still whole: 0 of the 1 HBr.", "reaction_energies_eV (negative is downhill)": [{"reaction": "HBr(g) → HBr(surface, split or whole)", "mean_from_the_starting_surface": {"r²SCAN+rVV10": -2.25, "RPBE": -1.23, "rev-vdW-DF2": -1.95, "HSE06": -1.87}, "methods_on_its_sign": "they agree"}], "the_modified_layer": {"about": "All in r²SCAN+rVV10, as means over each group. For the surface's own atoms, two numbers are the values before and after the modification. Bonds are judged by distance. A back bond joins two of the starting surface's atoms, other than H and terminal groups, and counts as broken once it's 25% longer or another atom has gone into it. ICOHP (more negative for a stronger covalent bond, and not a bond energy) and the bond order ICOBI come from our DFT code's own, still provisional projection, and compare only between bonds of the same elements. Bader's charges are left out where their basins are in doubt. Löwdin's depend on the projection, and show only trends.", "added_atoms": [{"atoms": "1 Br, bonded to 1 Zr", "height_over_those_Å": 2.46, "Bader_charge_e": -0.7, "Löwdin_charge_e": -0.42, "Br–Zr": {"length_Å": 2.756, "ICOHP_eV": -2.94, "ICOBI": 0.53}}, {"atoms": "1 H, bonded to 1 O", "height_over_those_Å": 0.7, "Bader_charge_e": 0.6, "Löwdin_charge_e": 0.41, "H–O": {"length_Å": 0.966, "ICOHP_eV": -9.22, "ICOBI": 0.78}}], "lowest_and_highest_added_atom_over_the_starting_top_Å": [0.79, 1.14], "mean_distance_to_the_nearest_like_added_atom_Å": {"Br": 11.97, "H": 11.97}, "the_surface's_atoms": [{"atoms": "1 O, bonded to 1 H of the added atoms", "rise_Å": 0.09, "Bader_charge_e": [-1.21, -1.29], "change_of_Löwdin_charge_e": -0.08, "back_bonds_an_atom": {"before": 2.0, "kept": 2.0}, "kept_back_bonds": {"to": "Zr", "length_Å": [1.979, 2.178], "ICOHP_eV": [-6.47, -3.9], "ICOBI": [0.952, 0.504]}}, {"atoms": "1 Zr, bonded to 1 Br of the added atoms", "rise_Å": 0.11, "Bader_charge_e": [2.65, 2.63], "change_of_Löwdin_charge_e": -0.06, "back_bonds_an_atom": {"before": 6.0, "kept": 6.0}, "kept_back_bonds": {"to": "O", "length_Å": [2.115, 2.165], "ICOHP_eV": [-4.45, -3.96], "ICOBI": [0.597, 0.525]}}], "broken_back_bonds_in_the_cell": 0}, "levels_eV": {"about": "The edges are the highest filled and lowest empty levels on the mesh, from the vacuum over the top face. The whole slab's are often states of its untreated back. They are a thin slab's, which may be surface states, and aren't the bulk's ionisation energy or electron affinity.", "edges": {"r²SCAN+rVV10": {"before": {"whole_slab": [-6.85, -2.73]}, "after": {"whole_slab": [-6.87, -2.92]}}, "HSE06": {"before": {"whole_slab": [-7.54, -2.34]}, "after": {"whole_slab": [-7.4, -2.54]}}}, "rise_of_the_vacuum_level_over_the_held_atoms'_potential": {"r²SCAN+rVV10": 0.18, "RPBE": 0.2, "rev-vdW-DF2": 0.16, "HSE06": 0.18}}, "other_structures": {"others_that_r²SCAN+rVV10_relaxed_to_within_0.01_to_0.2_eV_a_cell": 3, "some_with_other_sites_or_bonds (which needn't be the next lowest)": [{"r²SCAN+rVV10_energy_above_this_one_eV_a_cell": 0.04, "added_atoms": "1 Br bonded to 2 Zr; 1 H bonded to 1 O. Broken bonds of the surface's own: 0."}, {"r²SCAN+rVV10_energy_above_this_one_eV_a_cell": 0.55, "added_atoms": "1 Br bonded to 1 Zr; 1 H bonded to 1 O. Broken bonds of the surface's own: 1."}]}, "structure": {"about": "Relaxed in r²SCAN+rVV10, in Cartesian Å, and without its 63 deepest atoms.", "cell": [[11.97, 0.0, 0.0], [-4.981, 11.115, 0.0], [0.0, 0.0, 28.0]], "added": ["Br 8.06 3.30 11.95", "H 6.61 5.66 11.60"], "others": ["O 6.68 6.32 10.90", "O 0.38 2.67 10.82", "O 1.00 10.11 10.80", "O 3.32 1.76 10.34", "O 3.99 9.14 10.34", "O -2.29 5.51 10.29", "O 3.94 5.42 10.27", "O -1.73 9.08 10.25", "O 9.74 1.58 10.09", "Zr -1.18 3.54 9.97", "O 0.15 5.27 9.94", "O 6.47 8.90 9.94", "Zr -0.52 11.01 9.89", "O 5.76 1.59 9.86", "Zr 5.06 7.30 9.84", "O 0.26 0.15 9.64", "Zr 5.22 10.71 9.64", "Zr -1.11 7.04 9.63", "O 0.92 7.60 9.60", "Zr 4.53 3.32 9.60", "Zr 7.72 2.10 9.49", "Zr 1.44 1.85 9.38", "Zr 2.10 9.30 9.38", "Zr 2.04 5.78 9.37", "Zr -3.60 9.47 9.37", "O 6.47 3.96 9.32", "Zr 7.86 5.48 9.26", "O 8.10 0.08 8.89", "O 2.49 3.78 8.86", "O -3.18 7.46 8.84", "O 8.93 3.65 8.67", "O -2.38 11.06 8.64", "O 3.30 7.35 8.64", "O -0.23 2.85 8.33", "O 6.13 6.59 8.33", "O 0.42 10.26 8.30", "O 5.22 10.34 7.66", "O -1.08 6.66 7.65", "O 4.51 2.89 7.64", "O 7.31 1.99 7.30", "O 1.65 5.70 7.29", "O -4.00 9.40 7.29", "O 8.11 5.58 7.08", "O 2.45 9.31 7.08", "O 1.78 1.90 7.07"]}, "beyond_DFT": {"method": "The RPA is exact exchange and the random-phase approximation's correlation on PBEsol's orbitals, in our DFT code, as single points without spin on the r²SCAN+rVV10 structures, and rSE adds renormalised single excitations. The slabs have one shifted k-point, or 2×2 where that needed a large correction, and 10 Å or more of vacuum, and the response a cutoff of 200 eV, with our DFT code's own corrections for the mesh and that cutoff. A 2×2 mesh moved three such energies by at most 2%, and six with large corrections by 1 to 22% (about 0.02 eV at most). 400 eV moved three on Si(100) by about 1%. These values haven't been checked against measurements.", "k_mesh": "1×1", "reaction": "HBr(g) → HBr(surface, split or whole)", "mean_from_the_starting_surface_eV": {"RPA": -2.01, "RPA+rSE": -2.11}, "doubts": ["rSE may overbind on a metal with an empty d shell: against 13 measured adsorptions on TiO₂ it did so by a mean 29% (0.23 eV), where the plain RPA erred by 8%."]}, "run_times": ["r²SCAN+rVV10 relaxation of the starting surface in our DFT code, with other functionals' single points (108 atoms): 527 s on 16 vCPUs (AMD EPYC).", "r²SCAN+rVV10 relaxations of a gas in our DFT code, with other functionals' single points (2 atoms): 320 s on 8 vCPUs (AMD EPYC).", "relaxations with the treatment undone, on the learned potential PET-MAD-S (1.6): 24 s on 16 vCPUs (Intel Xeon 6975P-C).", "HSE06 single points in our DFT code, from r²SCAN+rVV10's states, 2 runs (108 to 110 atoms): 44 to 49 s each on one H200.", "basin hopping on the learned potentials PET-MAD-XS and PET-MAD-S (1.6), 2 runs (110 atoms): 1,080 to 1,271 s each on 16 vCPUs (AMD EPYC, Intel Xeon).", "r²SCAN+rVV10 relaxations of a coverage's candidates in our DFT code, with other functionals' single points (110 atoms): 2,492 s on 16 vCPUs (AMD EPYC).", "relaxations with a learned potential, and not DFT, 2 runs (110 atoms): 1 s each on one shared H100.", "a look for atoms to remove, on the learned potential PET-MAD-S (1.6): 2 s on 16 vCPUs (AMD EPYC).", "the RPA on PBEsol's orbitals, in our DFT code, 3 runs (2 to 110 atoms): 13 to 53 s each on one H200."]}